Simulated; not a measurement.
{"formula": "NaLa(SeO3)2", "space_group": "P2_1/c", "property": "spin–orbit splittings at the band edges", "method": {"name": "r²SCAN with spin–orbit coupling", "program": "dft", "known_error": "In our tests on 11 semiconductors with no atom heavier than tellurium, r²SCAN's split-off energies were typically 5% under the measured ones (in Carrier and Wei, arXiv:cond-mat/0403409), while its gaps are usually too narrow, and its spin splittings have had only one test against measurement (Sakano et al., arXiv:1205.3005)."}, "notes": ["The bands, and so the gap, were made self-consistent with spin–orbit coupling, with no atom moved.", "The crystal has an inversion, which with time reversal keeps every level twofold, so no band's spins are split.", "Coordinates of k are in the reciprocal axes of the conventional cell.", "The remaining notes are on the crystal's structure and ground state.", "The gap in r²SCAN is typically 20 to 30% too narrow, by our tests."], "values": {"r²SCAN_gap_without_the_coupling_eV": 4.09, "r²SCAN_gap_with_the_coupling_eV": 4.08, "valence_top_at": "near k = (0.29, 0, −0.67)", "conduction_bottom_at": "Γ", "valence_spin_splitting_meV": 0, "valence_spin_splitting_coefficient_α_eV_Å": 0, "conduction_spin_splitting_meV": 0, "conduction_spin_splitting_coefficient_α_eV_Å": 0}, "structure": {"cell": {"a": 6.683, "b": 6.773, "c": 13.619, "beta": 107.32}, "sites": [["Na", "4e", 0.0791, 0.1715, 0.3831], ["La", "4e", 0.4934, 0.6182, 0.836], ["Se", "4e", 0.0336, 0.1657, 0.1389], ["Se", "4e", 0.3765, 0.6476, 0.5688], ["O", "4e", 0.1241, 0.6612, 0.8332], ["O", "4e", 0.135, 0.2092, 0.5568], ["O", "4e", 0.2486, 0.1751, 0.2449], ["O", "4e", 0.3034, 0.7188, 0.1605], ["O", "4e", 0.4553, 0.515, 0.3544], ["O", "4e", 0.4678, 0.1829, 0.464]], "relaxed_in": "r²SCAN", "starting_structure": "a measured one from the Crystallography Open Database"}, "ground_state": {"method": "r²SCAN", "program": "dft", "energy_above_hull_meV_per_atom": 0, "magnetic_order": "none"}, "notes_on_the_results": {"notes": ["Without the coupling, neither edge is a threefold level that lies clear of the other bands, so no split-off energy is given."]}, "run_times": {"this_property": ["r²SCAN+SOC single point with band energies (40 atoms, 24 k-points, with a search for the band edges over many further k-points): 43 s on 16 vCPUs (AMD EPYC)."]}}